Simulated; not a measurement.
{"title": "A matched pair for the selective deposition of P-doped Si: PCl₃, with no inhibitor, on H-terminated SiGe and on SiO₂", "precursor": "PCl₃ [phosphorus trichloride]", "series": ["Selective deposition: PCl₃ [phosphorus trichloride], with no inhibitor, on two surfaces. The first is each member in turn, and the second is amorphous SiO₂ with 4.1 OH per nm²", "Selective deposition: each precursor, with no inhibitor, on two surfaces. The first is Si₀.₅Ge₀.₅(100)-(2×1), with one H on each dimer atom, and the second is amorphous SiO₂ with 4.1 OH per nm²"], "method": "Plane-wave PAW DFT, on periodic slabs. Learned potentials quenched any glass and proposed the poses and paths, and r²SCAN+rVV10 refined the lowest, so it gives the structures, bond lengths and charges. The other functionals' energies are single points on those structures, with hybrids only where the slab has a gap. A lower pose or path may exist, and only a few sorts of first reaction were searched.", "known_errors": "Such calculations failed our test of whether they predict a measured selectivity. A kinetic rule, which we fixed beforehand, turned their energies into a call of growth on one surface, on the other, or with no selectivity. It was right for 22 of 50 published cases (44%), where always saying “no selectivity” is right for 25. Of the 25 selective cases it got 6 and had 3 backwards, and it called 9 of the other 25 selective. Where all the functionals agreed it was right for 19 of 38. On 24 further cases it got 11, as does that same guess. This tests the slabs, the energies and that rule together, and says nothing of any one energy's accuracy. The simpler comparisons of rates that are given here weren't tested themselves, and neither they nor the methods' agreement should be read as a forecast of whether or where a film grows. Each surface is one small, ideal patch, which is taken to stay as it is. A rate is that of the most reactive site that was found, however scarce, so a face with few such sites can seem as reactive as one with many. Steps, grain boundaries, dirt, later reactions, the precursor's decomposition in the gas and the growth of nuclei are left out, so a ratio of first steps' rates isn't a film's selectivity. This method's transition states missed our check against measurements: r²SCAN+rVV10 put 18 of 19, mostly of small molecules on silicon and metals, lower against the gas than experiments do, and was off by 0.38 eV on average (76% of their mean size, or 3.7 decades in a rate at 250 °C), and rev-vdW-DF2 by 0.30 eV (59%). A second check judged r²SCAN+rVV10's mean errors by pass marks that we fixed beforehand. Its measurements are mostly of small molecules, and its desorptions mostly of weakly bound ones, near 200 K. The 55 free-energy barriers to desorption from metals were 22% off, mostly too high, which passes, but is no better than guessing one value for all (rev-vdW-DF2 was 30% off, mostly too low, and misses). Without Au and Ag r²SCAN+rVV10's error is 32%, which would miss. The 31 on bare oxides and graphite were 18% off, which passes (rev-vdW-DF2 was 29% off, and misses). The 20 prefactors of desorption were 1.5 decades off, mostly too high, which only just passes, but is no better than guessing one value for all. The 16 free-energy barriers to a first reaction on metals were 26% off, mostly too low, which misses (rev-vdW-DF2 was 26% off, mostly too low, and misses). The 14 free-energy barriers to a layer's decomposition on metals were 51% off, mostly too high, which misses, and is no better than guessing one value for all (rev-vdW-DF2 was 50% off, and misses). The worst was four times too high, in a perfect layer that left its fragments no free site, and 3 more layers gave no value. The 10 chances that a precursor reacts at a collision were 4.2 decades off, too high in 8, which misses, and is no better than guessing one value for all (rev-vdW-DF2 was 4.0 decades off, too high in 8, and misses). About half of those references are our estimates from the dose that saturates a face, whereas the calculation is for its best site. The 12 chances that H₂ or CH₄ reacts at a collision with a metal were 1.6 decades off, too high in 12, which passes (rev-vdW-DF2 was 1.0 decades off, too high in 10, and passes). The 43 full layers' densities were 27% off, which misses. On metals the outcome was right for 42 of 43 molecules that react on heating, and 18 of 27 that leave whole, which misses. Another 5 of its slowest cases hadn't ended. No rate was checked for a precursor of Mo, Ru or Hf, on a native oxide, or for any precursor on a layer. Our H-terminated SiGe(100) is taken to keep all its H, but a dimer's loss of H₂ costs only 1.7 eV on average in r²SCAN+rVV10. So a hot face has some bare dimers, whose reactions are left out, and can outweigh those that are given. The SiO₂ slab isn't in its lowest form. The values here count from the slab as it was prepared, unless they say otherwise.", "definitions": "Energies are electronic ones, in eV, with no zero-point term. A binding energy, a top and a reaction energy count from the surface and the molecule apart, and are negative where they lie lower. A reaction's top is its highest saddle, or what stands in for one, and its products may lie higher still. Its barrier is that top above the whole molecule's bound state, as it's given. No barrier was searched between that state and the gas or a path's start, so the desorption barrier is taken as the binding's size. A reaction's values are those of the site where its path was followed, and its product may lie lower at another. A table of the fastest reaction's rates takes each method's own fastest at each temperature. A star marks what is bound to the surface, and ·H a molecule or ligand that has taken up a hydrogen.", "rates": {"about": "Rates are by transition-state theory, from each named method's energies on r²SCAN+rVV10's structures, with a value for each temperature. The spread is the range of the methods' logarithms. rev-vdW-DF2 and optB88-vdW are close kin, so their agreement shows little. Gases are ideal, with their translation, rigid rotation, symmetry number and spin. Calculated vibrations are r²SCAN+rVV10's harmonic ones, of the whole molecule and of the surface's light atoms that it engages. A small imaginary one counts as real, and any under 50 cm⁻¹ is raised to that. Estimated vibrations come from a rule of ours, which turns a gas's rigid motions into soft vibrations and is fitted to calculated ones, so their prefactors are only typical ones. On 919 calculated states, most of them outside that fit, it misses the free energy's thermal part by 12% on average (about 13-fold in a rate at 280 °C), and by far more with bulky ligands, so it's shifted to match a like calculated state where there is one. Every site is taken to cover 0.2 nm², to match the calculated one, to ignore its neighbours and to trap each molecule that strikes it while it's empty. Desorption follows from that by detailed balance. “At once” marks a constant over kT/h, about 10¹³ s⁻¹, where this theory fails and no spread is given. A reaction's rate is how fast an unreacted site is converted for good, if that were its only reaction. A product can fall back until its by-product leaves, or until a further step uses it up, which is assumed to take a second. Only the time that a site spends unreacted is counted, so a rate can exceed that step's. The rate includes the wait for a molecule, so it can't exceed the collisions, and methods that all reach that limit may still differ on the barrier. Tunnelling, other conformers and a weakly bound molecule's free gliding are left out, so the spread isn't the whole error. These are single steps on an ideal face, and not rates of growth.", "celsius": [400, 500, 600], "pressures_Pa": {"precursor": 10}}, "surfaces": {"H-terminated SiGe": {"is": "Si₀.₅Ge₀.₅(100)-(2×1), with one H on each dimer atom", "note": "The alloy is one random arrangement, with each layer half Ge and every dimer Si–Ge, whereas Ge gathers at a real face.", "slab's_band_edges_from_the_vacuum_eV": {"r²SCAN+rVV10": {"highest_filled": -5.06, "lowest_empty": -3.38}, "HSE06-D3(BJ)": {"highest_filled": -5.27, "lowest_empty": -3.2}}}, "SiO₂": {"is": "amorphous SiO₂ with 4.1 OH per nm²", "note": "This is one patch of 1.5 nm² of one glass, whose sites differ from each other and from other patches'. It has strained small rings, and hollows about 5 Å deep.", "slab's_band_edges_from_the_vacuum_eV": {"r²SCAN+rVV10": {"highest_filled": -8.15, "lowest_empty": -1.93}, "HSE06-D3(BJ)": {"highest_filled": -9.09, "lowest_empty": -1.75}}}}, "precursor_on_the_clean_surfaces": {"H-terminated SiGe": {"cell": "1.22 nm², 80 atoms before the gas, 2×2 k-points and 510 eV", "whole_molecule": {"held_by": "no bond or hydrogen bond, going by distances", "shortest_distances_Å": {"its P to the face's H": 2.79}, "binding_energy_eV": {"r²SCAN+rVV10": -0.33, "rev-vdW-DF2": -0.32, "optB88-vdW": -0.44, "HSE06-D3(BJ)": -0.49, "ωB97M-V": -0.41, "spread": "0.17 eV (52%)"}, "vibrations": "calculated", "desorption": {"log10_rate_constant_per_second": {"r²SCAN+rVV10": ["at once", "at once", "at once"], "rev-vdW-DF2": ["at once", "at once", "at once"], "optB88-vdW": ["at once", "at once", "at once"], "HSE06-D3(BJ)": [12.9, "at once", "at once"], "ωB97M-V": ["at once", "at once", "at once"]}}}, "fastest_reaction_by_r²SCAN+rVV10_at_500_C": {"equation": "Ge–H* + PCl₃ → Ge–Cl* + PHCl₂", "doubts": ["Some of these results are doubtful; see the notes after them."], "sort": "a swap of its Cl for the hydrogen of the face's Ge–H", "lengths_at_its_top_Å": {"Ge–H, parting": 1.63, "Ge–Cl, forming": 3.53, "P–H, forming": 1.71}, "barrier_eV": {"r²SCAN+rVV10": 1.2, "rev-vdW-DF2": 1.08, "optB88-vdW": 1.07, "HSE06-D3(BJ)": 1.3, "spread": "0.23 eV (19%)"}, "top_eV": {"r²SCAN+rVV10": 0.87, "rev-vdW-DF2": 0.76, "optB88-vdW": 0.64, "HSE06-D3(BJ)": 0.81, "spread": "0.23 eV (26%)"}, "reaction_energy_with_the_by_product_in_the_gas_eV": {"r²SCAN+rVV10": -0.41, "rev-vdW-DF2": -0.39, "optB88-vdW": -0.44, "HSE06-D3(BJ)": -0.5, "spread": "0.11 eV (27%)"}, "desorption_barrier_of_the_by_product_eV": {"r²SCAN+rVV10": 0.29, "rev-vdW-DF2": 0.28, "optB88-vdW": 0.37, "HSE06-D3(BJ)": 0.38, "spread": "0.10 eV (34%)"}, "vibrations": "calculated", "log10_prefactor_per_second_at_500_C": 12.0, "notes_on_the_results": {"doubts": ["Another proposed path, which might be lower, came to nothing in DFT."]}}, "log10_rate_of_the_fastest_reaction_per_site_per_second": {"r²SCAN+rVV10": [-6.7, -5.8, -5.0], "rev-vdW-DF2": [-5.9, -5.0, -4.4], "optB88-vdW": [-5.0, -4.3, -3.7], "HSE06-D3(BJ)": [-6.3, -5.4, -4.7], "spread": [1.7, 1.5, 1.3]}, "other_reactions": [{"equation": "Si–H* + PCl₃ → Si–Cl* + PHCl₂", "doubts": ["Some of these results are doubtful; see the notes after them."], "r²SCAN+rVV10": {"top_eV": 0.95, "reaction_energy_with_the_by_product_in_the_gas_eV": -0.59}, "notes_on_the_results": {"doubts": ["One of its bonds parts where no saddle was located, so its saddle is that of another stage."]}}, {"equation": "PCl₃ → PCl₂* + Cl*, opening one of the face's Si–Ge bonds", "doubts": ["Some of these results are doubtful; see the notes after them."], "r²SCAN+rVV10": {"top_eV": 0.98, "reaction_energy_eV": -0.93}, "notes_on_the_results": {"doubts": ["At 500 °C its product mostly falls back.", "Another proposed path, which might be lower, came to nothing in DFT.", "Its reaction energy is that of a lower form of the product, to which no way was calculated."]}}]}, "SiO₂": {"cell": "1.45 nm², 101 atoms before the gas, 1×1 k-points and 540 eV", "whole_molecule": {"held_by": "no bond or hydrogen bond, going by distances", "shortest_distances_Å": {"its Cl to the face's H": 2.61}, "bader_charge_of_the_bound_molecule_e": 0.02, "binding_energy_eV": {"r²SCAN+rVV10": -0.63, "rev-vdW-DF2": -0.58, "optB88-vdW": -0.82, "HSE06-D3(BJ)": -0.75, "ωB97M-V": -0.67, "spread": "0.24 eV (38%)"}, "vibrations": "calculated", "desorption": {"log10_prefactor_per_second_at_500_C": 15.5, "log10_rate_constant_per_second": {"r²SCAN+rVV10": [12.0, 12.5, 12.8], "rev-vdW-DF2": [12.4, 12.8, 13.1], "optB88-vdW": [10.6, 11.2, 11.7], "HSE06-D3(BJ)": [11.1, 11.7, 12.1], "ωB97M-V": [11.7, 12.2, 12.6], "spread": [1.8, 1.6, 1.4]}}}, "fastest_reaction_by_r²SCAN+rVV10_at_500_C": {"equation": "O–H* + PCl₃ → O–PCl₂* + HCl", "sort": "exchange of its Cl with the face's O–H", "lengths_at_its_top_Å": {"O–H, parting": 0.97, "P–Cl, parting": 2.37, "H–Cl, forming": 2.66, "P–O, forming": 2.47}, "barrier_eV": {"r²SCAN+rVV10": 1.42, "rev-vdW-DF2": 1.31, "optB88-vdW": 1.42, "HSE06-D3(BJ)": 1.64, "ωB97M-V": 1.61, "spread": "0.33 eV (23%)"}, "top_eV": {"r²SCAN+rVV10": 0.79, "rev-vdW-DF2": 0.73, "optB88-vdW": 0.6, "HSE06-D3(BJ)": 0.89, "ωB97M-V": 0.94, "spread": "0.34 eV (43%)"}, "reaction_energy_with_the_by_product_in_the_gas_eV": {"r²SCAN+rVV10": -0.09, "rev-vdW-DF2": -0.04, "optB88-vdW": -0.13, "HSE06-D3(BJ)": -0.13, "ωB97M-V": -0.2, "spread": "0.16 eV"}, "desorption_barrier_of_the_by_product_eV": {"r²SCAN+rVV10": 0.39, "rev-vdW-DF2": 0.32, "optB88-vdW": 0.38, "HSE06-D3(BJ)": 0.36, "ωB97M-V": 0.32, "spread": "0.07 eV (18%)"}, "vibrations": "calculated", "log10_prefactor_per_second_at_500_C": 12.3}, "log10_rate_of_the_fastest_reaction_per_site_per_second": {"r²SCAN+rVV10": [-6.1, -5.2, -4.5], "rev-vdW-DF2": [-5.6, -4.8, -4.1], "optB88-vdW": [-4.6, -3.9, -3.3], "HSE06-D3(BJ)": [-6.8, -5.8, -5.0], "ωB97M-V": [-7.1, -6.1, -5.3], "spread": [2.5, 2.2, 2.0]}}}, "comparison": {"about": "These are calculated steps on ideal slabs, and no forecast of whether or where a film grows, even where the methods agree. A rule that we built on such steps called 22 of 50 published cases of selective deposition rightly (44%), where always saying “no selectivity” gets 25. What follows comes from the same states as the rates above. The precursor's uptake is how often an empty site gains it for at least a second. Where the bound molecule stays that long, every collision is assumed to count, less any that a calculated saddle before that state turns back. Otherwise it's the collisions times the chance of its likeliest reaction that leaves its central atom there. It has a range where a product can fall back or carry that atom off, or where the whole molecule, if it ignored its neighbours, would fill most sites but leaves within a second, as the further step that uses that state up takes a second or no time. Where r²SCAN+rVV10 has a by-product leave within that second, its calculated exit is the further step, and gives no range.", "log10_of_the_precursor's_uptake_on_H-terminated SiGe_over_that_on_SiO₂": {"r²SCAN+rVV10": ["-1.9 to -0.6", "-2.3 to -0.6", "-3.5 to -0.5"], "rev-vdW-DF2": ["-2.3 to -0.3", "-2.9 to -0.3", "-4.1 to -0.3"], "optB88-vdW": ["-2.7 to -0.4", "-2.8 to -0.4", "-3.9 to -0.3"], "HSE06-D3(BJ)": [-0.4, "-0.6 to 0.4", "-1.7 to 0.3"], "spread": [2.3, 2.3, 2.4]}, "at_500_C": "By r²SCAN+rVV10, on H-terminated SiGe the precursor is taken up by reacting (PCl₃ → PCl₂* + Cl*, opening one of the face's Si–Ge bonds), at about 10^-7 s⁻¹, or at about 10^-6 s⁻¹ if the product of another path (Ge–H* + PCl₃ → Ge–Cl* + PHCl₂), which can fall back or desorb, is used up at once. On H-terminated SiGe that reaction may have an easier way than the one that is given, so the rate may be too low. On H-terminated SiGe every H is taken to stay, but some may leave as H₂ at this temperature, and the uptake at the freed atoms, which is left out, could be far faster and so overturn any lead of the other face's. On SiO₂ the precursor is taken up by reacting (O–H* + PCl₃ → O–PCl₂* + HCl), at about 10^-5 s⁻¹. Its calculated uptake is left undecided between the two by r²SCAN+rVV10, rev-vdW-DF2 and optB88-vdW, but within tenfold on the two by HSE06-D3(BJ). It's under 10^-4 s⁻¹ on both by r²SCAN+rVV10, rev-vdW-DF2 and HSE06-D3(BJ)."}}